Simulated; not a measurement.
{"formula": "CaSc2Pt3", "space_group": "P4/mmm", "property": "relaxed structure and formation energy", "method": {"name": "r²SCAN", "program": "our DFT code", "known_error": "On alloys and other crystals with few anions or none in our tests, it missed measured formation enthalpies by 0.05 eV per atom and volumes by 1.5% on average. Its competing phases and elements may have used any of our builds. Put on one zero, their energies agreed within 0.13 meV per atom in nine of ten, but about one magnetic run in fifty ended in another state."}, "notes": ["A learned potential took the relaxation's first steps, and DFT finished it. No distortion of lower symmetry was looked for, except any that an order of spins or orbitals brings, so the crystal may be unstable against one.", "The values with spin–orbit coupling rest on a further run, with no atom moved. All the others leave it out. In our tests on six compounds, our DFT code and VASP differed by 0.01 eV per atom on average in the coupling's effect on the formation energy.", "The hull is built from a list of measured and predicted phases of these elements, in the same method. Most of those were relaxed by a learned potential and then loosely by DFT, which in a few left the potential's cell as it was.", "In our tests the cohesive energies of 22 transition metals missed by 0.4 eV per atom on average, and a compound carries its elements' errors in proportion.", "The states at the Fermi level are averaged over about 0.1 eV.", "A label such as Pt1 counts that element's sites, in the structure's order.", "The formation energy is relative to fcc Ca, hcp Sc (ferromagnetic in r²SCAN, unlike the real metal; the moments lower that metal by about 40 meV per Sc atom) and fcc Pt.", "Our list of phases has no other structure of this formula, so none was compared."], "structure": {"cell": {"a": 3.308, "c": 10.321}, "sites": [["Ca", "1a", 0, 0, 0], ["Sc", "2g", 0, 0, 0.34], ["Pt", "1d", 0.5, 0.5, 0.5], ["Pt", "2h", 0.5, 0.5, 0.1989]], "relaxed_in": "r²SCAN", "before_relaxation": {"source": "a calculated one from the Alexandria database", "space_group": "P4/mmm", "cell": {"a": 3.313, "c": 10.429}, "sites": [["Ca", "1a", 0, 0, 0], ["Sc", "2g", 0, 0, 0.3377], ["Pt", "1d", 0.5, 0.5, 0.5], ["Pt", "2h", 0.5, 0.5, 0.1973]]}}, "values": {"formation_energy_eV_per_atom": -1.217, "energy_above_hull_meV_per_atom": 0, "cohesive_energy_eV_per_atom": 5.75, "band_gap_eV": 0.0, "states_at_fermi_level_per_eV_per_atom": 0.5, "unenhanced_sommerfeld_coefficient_mJ_per_K2_per_mol_of_atoms": 1.18, "density_g_per_cm3": 10.52, "volume_Å3_per_atom": 18.82, "magnetic_order": "none", "formation_energy_with_spin_orbit_eV_per_atom": -1.18, "band_gap_with_spin_orbit_eV": 0.0, "states_at_fermi_level_with_spin_orbit_per_eV_per_atom": 0.51, "dimensions_of_bonding": 3, "is_polar": false, "nearest_neighbours_Å": {"Sc–Pt": 2.76, "Ca–Pt": 3.11}, "neighbours": {"Ca": "8 Pt at 3.11 Å, 4 Ca at 3.31 Å and 2 Sc at 3.51 Å", "Sc": "8 Pt (4 at 2.76 and 4 at 2.86 Å), 5 Sc (1 at 3.30 and 4 at 3.31 Å) and 1 Ca at 3.51 Å", "Pt1": "8 Sc at 2.86 Å and 6 Pt (2 at 3.11 and 4 at 3.31 Å)", "Pt2": "4 Sc at 2.76 Å, 5 Pt (1 at 3.11 and 4 at 3.31 Å) and 4 Ca at 3.11 Å"}, "lowest_mixture_of_other_formulas": [{"formula": "CaSc3Pt4", "space_group": "P4/mmm", "share_of_atoms": 0.667, "formation_energy_eV_per_atom": -1.243, "structure_is_by_analogy": true}, {"formula": "CaScPt2", "space_group": "P4/mmm", "share_of_atoms": 0.333, "formation_energy_eV_per_atom": -1.155, "structure_is_from": "Alexandria"}], "energy_above_that_mixture_meV_per_atom": -3}, "notes_on_the_results": {"notes": ["The relaxed crystal is itself among the listed phases, one from Alexandria.", "No lower state came from starting with parallel or opposed spins."]}, "run_times": {"relaxation_and_ground_state": ["The learned potential PET-MAD, first guess at the structure, which DFT may not use (6 atoms): 10 s on 4 vCPUs (AMD EPYC).", "Our DFT code, r²SCAN single point, 11 runs: from 7 s (6 atoms, 288 k-points, light settings) to 34 s (12 atoms, 144 k-points, spin-polarised, light settings) on 4 vCPUs (AMD EPYC), summing to 3.2 min.", "Our DFT code, r²SCAN relaxation (6 atoms, 324 k-points, 5 steps): 14 s on 4 vCPUs (AMD EPYC).", "Our DFT code, r²SCAN relaxation (6 atoms, 768 k-points, 4 steps): 9 s on 16 vCPUs (AMD EPYC).", "Our DFT code, r²SCAN single point with band energies (6 atoms, 392 k-points, bands at 196 k-points): 18 s on 4 vCPUs (AMD EPYC).", "Our DFT code, r²SCAN single point with density of states (6 atoms, 144 k-points, 1,152-point k-mesh for the density of states): 18 s on 4 vCPUs (AMD EPYC).", "Our DFT code, r²SCAN+SOC single point with density of states (6 atoms, 144 k-points, 1,152-point k-mesh for the density of states): 17 s on 16 vCPUs (AMD EPYC).", "Together these used 24 vCPU-minutes."]}}